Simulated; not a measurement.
{"formula": "LiAlP2S6", "space_group": "C2/c", "property": "lattice thermal conductivity", "of": {"temperature_K": 600}, "method": {"name": "the phonons' Boltzmann equation with three-phonon, four-phonon and isotope scattering, and wave-like tunnelling between branches, on forces from r²SCAN+rVV10", "program": "The DFT code, phono3py 4.13 and FourPhonon 1.3, with our own scripts for the force constants", "known_error": "In our test of r²SCAN+rVV10 near 300 K on 14 crystals of layers or chains, and none of molecules, it was typically a factor of 1.4 from the measured value, and mostly too high."}, "notes": ["The crystal is taken as perfectly ordered, and any mixing of its elements on one kind of site, as in a solid solution, would usually lower the conductivity, and greatly if their masses differ widely.", "The conductivity is a mean over directions, for the perfect lattice as it is at 0 K, whether or not that survives to this temperature.", "The force constants were fitted to the forces in 70 randomly displaced supercells, with Born charges found by perturbation theory with r²SCAN.", "Across weak bonds the value is the least sure: in three layered crystals, other random supercells moved it by 11 to 24%, and the ratio of the best direction to the worst by up to 37%.", "The strongest bonds set the cubic forces' share, which says little of a loosely held atom.", "The carriers' medians are weighted by the heat that each mode carries, and that of the free path needn't be the product of the other two. These medians follow whichever modes still carry the heat, so more scattering can raise them.", "The carriers' speed along a direction is only its part that way, and the figures that name no direction are of the mean.", "Branches are counted from the lowest at each wavevector.", "The phonons' mesh has 350 wavevectors, and a listed mode's share of the heat is that of all its equivalent wavevectors together. The modes nearest Γ also stand for the longer waves that the mesh misses, so their shares, and those of the lowest frequencies, depend on the mesh.", "Tunnelling between branches is in the conductivity, and is left out of the shares of the heat and of the medians.", "An element's sites are numbered in the order in which the structure lists them.", "Wavevectors q are in the reciprocal axes of the conventional cell.", "The remaining notes are on the crystal's structure and ground state.", "A real form can lie above another if it is made at high pressure or temperature. DFT can also misrank two forms, as r²SCAN puts rutile above anatase, and hcp Co above bcc.", "The gap in r²SCAN+rVV10 is typically 20 to 30% too narrow, by our tests."], "caution": "Some of these results are doubtful; see the notes after them.", "values": {"conductivity_W_per_m_K": 2.1, "conductivity_by_axis_W_per_m_K": {"a": 2.7, "b": 2.9, "c": 0.74}, "principal_conductivities_W_per_m_K": [0.72, 2.7, 2.9], "isotopically_pure_conductivity_W_per_m_K": 2.1, "conductivity_in_100_nm_grains_W_per_m_K": 1.8, "conductivity_by_axis_within_one_100_nm_grain_W_per_m_K": {"a": 2.3, "b": 2.5, "c": 0.56}, "frequency_below_which_heat_is_carried_in_100_nm_grains_cm-1": {"50%": 58, "90%": 132}, "percent_of_heat_by_the_lowest_three_branches_in_100_nm_grains": 45, "lattice_thermal_diffusivity_mm2_per_s": 1.1, "isochoric_heat_capacity_MJ_per_m3_K": 1.92, "heat_carriers": {"median_free_path_nm": 15, "median_speed_km_per_s": 2.9, "median_lifetime_ps": 4.3, "percent_of_heat_capacity_that_carries_half_the_heat": 1.2}, "heat_carriers_along_the_best_direction": {"median_speed_km_per_s": 2.7, "median_lifetime_ps": 3.7, "percent_of_heat_capacity_that_carries_half_the_heat": 0.82}, "heat_carriers_along_the_worst_direction": {"median_speed_km_per_s": 2.0, "median_lifetime_ps": 12, "percent_of_heat_capacity_that_carries_half_the_heat": 0.11}, "frequency_below_which_heat_is_carried_cm-1": {"50%": 54, "90%": 120}, "percent_of_heat_by_frequency_cm-1": {"0 to 20": 5, "20 to 40": 21, "40 to 60": 33, "60 to 80": 14, "80 to 100": 12, "100 to 120": 5, "120 to 140": 3, "140 to 160": 1, "160 to 180": 1, "over 180": 5}, "percent_of_heat_by_branch": {"1": 22, "2": 15, "3": 10, "4": 14, "5": 16, "6": 9, "7 to 60": 13}, "modes_that_carry_the_most_heat": [{"branch": 4, "at": "q = (0, 1/5, 1/5)", "equivalent_wavevectors": 4, "frequency_cm-1": 44, "speed_km_per_s": 6.1, "lifetime_ps": 6.3, "percent_of_heat": 2.5}, {"branch": 3, "at": "q = (0, 0, 1/5)", "equivalent_wavevectors": 2, "frequency_cm-1": 19, "speed_km_per_s": 3.3, "lifetime_ps": 33, "percent_of_heat": 1.9}, {"branch": 5, "at": "q = (0, 1/5, 2/5)", "equivalent_wavevectors": 4, "frequency_cm-1": 48, "speed_km_per_s": 5.5, "lifetime_ps": 6.5, "percent_of_heat": 1.6}, {"branch": 4, "at": "q = (1/7, 0, −1/5)", "equivalent_wavevectors": 2, "frequency_cm-1": 44, "speed_km_per_s": 5.7, "lifetime_ps": 8.2, "percent_of_heat": 1.6}, {"branch": 1, "at": "q = (0, 1/5, 1/5)", "equivalent_wavevectors": 4, "frequency_cm-1": 22, "speed_km_per_s": 2.8, "lifetime_ps": 18, "percent_of_heat": 1.5}, {"branch": 4, "at": "q = (1/7, 0, 0)", "equivalent_wavevectors": 2, "frequency_cm-1": 43, "speed_km_per_s": 5.5, "lifetime_ps": 6.8, "percent_of_heat": 1.5}, {"branch": 2, "at": "q = (0, 1/5, 1/5)", "equivalent_wavevectors": 4, "frequency_cm-1": 27, "speed_km_per_s": 3.5, "lifetime_ps": 11, "percent_of_heat": 1.5}, {"branch": 2, "at": "q = (1/7, 0, 0)", "equivalent_wavevectors": 2, "frequency_cm-1": 26, "speed_km_per_s": 3.7, "lifetime_ps": 11, "percent_of_heat": 1.1}], "heat_capacity_weighted_anharmonic_linewidth_percent_of_frequency": 7.0, "that_linewidth_without_four_phonon_scattering_percent": 4.3, "cubic_forces_at_classical_thermal_displacements_percent_of_harmonic": 22, "four_phonon_percent_of_heat_carrying_phonons_scattering": 13, "tunnelling_percent_of_conductivity": 17}, "structure": {"cell": {"a": 6.762, "b": 10.319, "c": 11.771, "beta": 94.5}, "sites": [["Li", "4e", 0, 0.1514, 0.25], ["Al", "4e", 0, 0.5162, 0.25], ["P", "8f", 0.1501, 0.1625, 0.7194], ["S", "8f", 0.1509, 0.3304, 0.6283], ["S", "8f", 0.1562, 0.3456, 0.14], ["S", "8f", 0.1946, 0.0036, 0.624]], "relaxed_in": "r²SCAN+rVV10", "starting_structure": "a calculated one from the Materials Project"}, "ground_state": {"method": "r²SCAN+rVV10", "program": "dft", "energy_above_hull_meV_per_atom": 7, "magnetic_order": "none"}, "notes_on_the_results": {"notes": ["The direction of the lowest principal value lies 2° from the normal to a and b.", "The conductivity would be 15% higher without four-phonon scattering, and 3% lower in the relaxation-time approximation.", "Our own correction for the longest sound waves, which phono3py's mesh samples poorly, gives 9% of the conductivity.", "The grains' walls are taken to scatter every phonon. The conductivity in grains includes 0.36 W/(m K) of tunnelling, which was calculated again with the walls' scattering added to the modes' widths. The values by axis within one grain include tunnelling.", "Tunnelling isn't calculated again for the mean values without four-phonon scattering and with one isotope of each element, but is held at 0.36 W/(m K).", "By the fitted force constants, the lowest optical mode at Γ is 32 cm⁻¹, moving the atoms mostly along b, with 66% of its kinetic energy on S (23% on S2 and 22% on S1) and 22% on P; and the lowest mode of the waves that double the cell, at q = (0, 0, 1/2), is 22 cm⁻¹, moving the atoms mostly along b, with 66% of its kinetic energy on S (22% on S3 and 22% on S2) and 22% on P. Under 40 cm⁻¹ the fit can be off by tens of cm⁻¹, and can hide a weak instability. A mode can be low because its atoms are heavy, so these shares needn't show which atom is held most loosely.", "At 600 K its phonons are strongly damped. Heat then also shifts their frequencies, which is left out, and can change the value by a third or more.", "A separate calculation of its harmonic spectrum, by frozen waves, found no imaginary mode at its own wavevectors.", "The remaining notes are on the crystal's structure and ground state.", "The crystal lies 7 meV per atom above another structure of this formula, one from our own calculations in space group C2."]}, "run_times": {"this_property": ["Drawing of randomly displaced supercells: 2 s on 4 vCPUs (AMD EPYC).", "r²SCAN+rVV10 single point, 74 runs: from 8 s (60 atoms, 6 k-points) to 24 s (100 atoms, 8 k-points) on 16 vCPUs, summing to 17 min.", "r²SCAN DFPT permittivity and Born charges with their ground state (20 atoms, 24 k-points, further k-points of its own for the field's response): 20 s on 16 vCPUs (AMD EPYC).", "phono3py and FourPhonon, phonon Boltzmann transport with three-phonon scattering and randomly sampled four-phonon processes, after a fit of force constants to given forces (20 atoms, 350 three-phonon q-points): 4.8 min on 16 vCPUs (Intel Xeon).", "Together these used 5.8 vCPU-hours."]}}